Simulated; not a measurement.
{"formula": "Ti4Zn5Ga2", "space_group": "P2/m", "property": "relaxed structure and formation energy", "method": {"name": "r²SCAN", "program": "dft", "known_error": "On alloys and other crystals with few anions or none in our tests, it missed measured formation enthalpies by 0.05 eV per atom and volumes by 1.5% on average. Its competing phases and elements may have used any of our builds. Put on one zero, their energies agreed within 0.13 meV per atom in nine of ten, but about one magnetic run in fifty ended in another state."}, "notes": ["A learned potential took the relaxation's first steps, and DFT finished it. No distortion of lower symmetry was looked for, except any that an order of spins or orbitals brings, so the crystal may be unstable against one.", "The hull is built from a list of measured and predicted phases of these elements, in the same method. Most of those were relaxed by a learned potential and then loosely by DFT, which in a few left the potential's cell as it was.", "In our tests the cohesive energies of 22 transition metals missed by 0.4 eV per atom on average, and a compound carries its elements' errors in proportion.", "The states at the Fermi level are averaged over about 0.1 eV.", "A label such as Ti1 counts that element's sites, in the structure's order.", "The formation energy is relative to ω-Ti (lower in r²SCAN than its usual form), hcp Zn and α-Ga.", "Our list of phases has no other structure of this formula, so none was compared.", "r²SCAN can give a metal moments that are too large, or that the real one lacks, and can choose the wrong order."], "caution": "Some of these results are doubtful; see the notes after them.", "structure": {"cell": {"a": 6.744, "b": 2.861, "c": 8.814, "beta": 93.83}, "sites": [["Ti", "2m", 0.206, 0, 0.5534], ["Ti", "2m", 0.354, 0, 0.1036], ["Zn", "1b", 0, 0.5, 0], ["Zn", "2n", 0.0695, 0.5, 0.2889], ["Zn", "2n", 0.2943, 0.5, 0.8312], ["Ga", "2n", 0.443, 0.5, 0.3625]], "relaxed_in": "r²SCAN", "before_relaxation": {"source": "a calculated one from the Alexandria database", "space_group": "P2/m", "cell": {"a": 6.812, "b": 2.865, "c": 8.885, "beta": 93.96}, "sites": [["Ti", "2m", 0.2085, 0, 0.5533], ["Ti", "2m", 0.352, 0, 0.1079], ["Zn", "1b", 0, 0.5, 0], ["Zn", "2n", 0.0675, 0.5, 0.2906], ["Zn", "2n", 0.2969, 0.5, 0.8345], ["Ga", "2n", 0.4428, 0.5, 0.3621]]}}, "values": {"formation_energy_eV_per_atom": -0.263, "energy_above_hull_meV_per_atom": 109, "cohesive_energy_eV_per_atom": 3.15, "band_gap_eV": 0.0, "states_at_fermi_level_per_eV_per_atom": 0.49, "unenhanced_sommerfeld_coefficient_mJ_per_K2_per_mol_of_atoms": 1.15, "density_g_per_cm3": 6.44, "volume_Å3_per_atom": 15.43, "magnetic_order": "ferromagnetic", "kind_of_order_is_decided_in_this_method": false, "net_moment_μB_per_formula_unit": 1.0, "dimensions_of_bonding": 3, "is_polar": false, "nearest_neighbours_Å": {"Ga–Ga": 2.49, "Zn–Ga": 2.54, "Zn–Zn": 2.56, "Ti–Ga": 2.73, "Ti–Zn": 2.79}, "neighbours": {"Ti1": "6 Zn (2 at 2.79, 2 at 2.84 and 2 at 2.86 Å), 4 Ga (2 at 2.79 and 2 at 2.82 Å) and 3 Ti (2 at 2.86 and 1 at 2.87 Å)", "Ti2": "2 Ga at 2.73 Å, 3 Ti (1 at 2.77 and 2 at 2.86 Å) and 8 Zn (4 at 2.80, 2 at 2.88 and 2 at 2.97 Å)", "Zn1": "6 Zn (4 at 2.56 and 2 at 2.86 Å) and 4 Ti at 2.88 Å", "Zn2": "4 Zn (1 at 2.56, 1 at 2.61 and 2 at 2.86 Å), 1 Ga at 2.56 Å and 6 Ti (2 at 2.79, 2 at 2.84 and 2 at 2.97 Å)", "Zn3": "1 Ga at 2.54 Å, 4 Zn (1 at 2.56, 1 at 2.61 and 2 at 2.86 Å) and 6 Ti (4 at 2.80 and 2 at 2.86 Å)", "Ga": "3 Ga (1 at 2.49 and 2 at 2.86 Å), 2 Zn at 2.54 and 2.56 Å and 6 Ti (2 at 2.73, 2 at 2.79 and 2 at 2.82 Å)"}, "lowest_mixture_of_other_formulas": [{"formula": "TiZn2Ga", "space_group": "P4/mmm", "share_of_atoms": 0.4, "formation_energy_eV_per_atom": -0.374, "structure_is_by_analogy": true}, {"formula": "TiZn2", "space_group": "P6_3/mmc", "share_of_atoms": 0.382, "formation_energy_eV_per_atom": -0.29, "structure_is_from": "the Materials Project"}, {"formula": "Ti5Ga3", "space_group": "I4/mcm", "share_of_atoms": 0.218, "formation_energy_eV_per_atom": -0.507, "structure_is_from": "the Materials Project"}], "energy_above_that_mixture_meV_per_atom": 109}, "notes_on_the_results": {"notes": ["The magnetic order is undecided, since the lowest states are too close to rank with confidence."]}, "run_times": {"relaxation_and_ground_state": ["The learned potential PET-MAD, first guess at the structure, which DFT may not use (11 atoms): 18 s on 4 vCPUs (Intel Xeon).", "r²SCAN single point (11 atoms, 60 k-points, spin-polarised): 3.6 min on 4 vCPUs (Intel Xeon).", "r²SCAN relaxation, 4 runs (spin-polarised): from 21 s (11 atoms, 216 k-points, 6 steps) to 1.9 min (22 atoms, 120 k-points, 11 steps) on 16 vCPUs (Intel Xeon), summing to 4.3 min.", "r²SCAN single point (11 atoms, 280 k-points, light settings): 11 s on 4 vCPUs (AMD EPYC).", "r²SCAN single point, 45 runs (spin-polarised): from 9 s (11 atoms, 264 k-points, light settings) to 2.4 min (44 atoms, 72 k-points, light settings) on 16 vCPUs, summing to 21 min.", "r²SCAN single point with band energies (11 atoms, 576 k-points, bands at 381 k-points, spin-polarised): 37 s on 16 vCPUs (Intel Xeon).", "Together these used 7.1 vCPU-hours."]}}